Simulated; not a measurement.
{"formula": "NbMn2Pt", "space_group": "P4/mmm", "property": "magnetocrystalline anisotropy and orbital moments", "method": {"name": "r²SCAN with spin–orbit coupling, in the projected form, by second variation, summed by tetrahedra, without the spins' canting", "program": "dft", "known_error": "On 20 ferromagnetic metals in our tests, given their measured structures and orders, it had the measured easy direction for 16 and the anisotropy constant within a factor of two for 10, but another order can reverse its sign. r²SCAN has no unique form for spins that can tilt. On 60 random magnets with small cells, in the DFT code but with smearing, older PAW data and coarser k-meshes, the spin–orbit part in its multicollinear form, which we trust less, differed from the projected form's by a median of 21%, and had the other sign for 6."}, "notes": ["In the calculated order, spins are opposed in all of the Mn–Nb pairs at 2.71 Å and in none of the Mn–Mn pairs at 2.95 Å. The real crystal's pattern can be another.", "With so heavy an element, second variation can be a third off a self-consistent result.", "The anisotropy is for 0 K, and includes the dipolar energy. We haven't tested the orbital moments against measurements.", "The remaining notes are on the crystal's structure and ground state.", "r²SCAN can give a metal moments that are too large, or that the real one lacks, and can choose the wrong order.", "r²SCAN's large moments on Mn made several metals' volumes over 5% too large in our tests."], "structure": {"cell": {"a": 4.169, "c": 3.449}, "sites": [["Nb", "1a", 0, 0, 0], ["Mn", "2e", 0, 0.5, 0.5], ["Pt", "1c", 0.5, 0.5, 0]], "relaxed_in": "r²SCAN", "starting_structure": "a calculated one from the Alexandria database"}, "values": {"anisotropy_constant_MJ_per_m3": -9.36, "anisotropy_energy_meV_per_magnetic_atom": -1.2, "easy_plane_at_right_angles_to": "c", "direction_is_clear_of_the_k_point_error": true, "field_that_turns_it_out_of_the_plane_T": 24, "spin_magnetisation_T": 0.96, "orbital_moments_μB": {"spins along c": {"Nb": -0.028, "Mn": 0.033, "Pt": 0.038}, "spins along a": {"Nb": -0.03, "Mn": 0.022, "Pt": 0.028}}}, "ground_state": {"method": "r²SCAN", "program": "dft", "energy_above_hull_meV_per_atom": 75, "magnetic_order": "ferrimagnetic"}, "notes_on_the_results": {"notes": ["Spin–orbit coupling is added to the collinear state by second variation. In r²SCAN the spin moments within atomic spheres are Nb −1.28, Mn 3.35, Pt 0.12 μB. The magnetic atoms are taken to be those of Nb and Mn.", "The spins lie in the plane at right angles to c. Along c they cost 1.17 meV per magnetic atom more, so K = −9.36 MJ/m³, to within about 0.40 from the k-points and how they are summed.", "In meV per magnetic atom, the energy along a less that along c is made of −1.09 from spin–orbit coupling in second variation with smearing, −0.05 from removing the smearing and −0.03 from the dipolar fields between the atoms (without a sample's shape). Half the change in each element's spin–orbit energy is Nb −0.16, Mn −0.09, Pt −0.77. That splits what two elements cause together equally between them, and would add up to the first part if second order were exact.", "Orbital moments are means over a site's atoms, projected on orthogonalised (Löwdin) atomic orbitals, in second variation, and positive where parallel to the atom's spin.", "As a magnet it has no easy axis, and so no magnetic hardness.", "The dipolar part is summed over the spin density of the run without spin–orbit coupling. It leaves out each atom's field on itself, taking an atom to be all the points that lie nearest to it.", "In its projected form, r²SCAN sees the spin density only along the direction that is being tested, so a tilt of the spins away from that direction has no exchange field. Symmetry lets the spins cant when they lie along some of these directions. The projected form leaves out the energy of that canting, which can exceed the whole anisotropy, and reverse its sign.", "The finest k-mesh has 5,488 points. The directions' energies are summed on it by tetrahedra, which have no smearing but converge more slowly with the k-mesh. The density, the spin and orbital moments and the elements' shares have a Gaussian smearing of 0.1 eV. The PAW data and the cutoff, of 627 eV, are the defaults of the DFT code."]}, "run_times": {"this_property": ["r²SCAN single point (4 atoms, 686 k-points, spin-polarised): 23 s on 4 vCPUs (Intel Xeon).", "NumPy and SciPy, dipolar sum over the spin density: 2 s on 4 vCPUs (Intel Xeon).", "r²SCAN single point with force-theorem magnetic anisotropy, continued from the converged state (4 atoms, 686 k-points, 5,488-point k-mesh for the non-self-consistent bands, spin-polarised): 2.8 min on 4 vCPUs (Intel Xeon).", "Together these used 13 vCPU-minutes."]}}